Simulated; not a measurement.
{"formula": "Na2AgGdBr6", "space_group": "C2", "property": "magnetic ground state among collinear orders", "method": {"name": "r²SCAN+rVV10", "program": "dft", "known_error": "On compounds whose moments are Gd's in our tests, it told rightly whether a magnet has a net moment or is an antiferromagnet in 74 of 88, and gave a net moment to 14 of the 68 antiferromagnets. Its competing phases and elements may have used any of our builds. Put on one zero, their energies agreed within 0.13 meV per atom in nine of ten, but about one magnetic run in fifty ended in another state."}, "notes": ["The moments are spins alone, and a site's is that within a sphere whose radius is about 0.4 of its atom's shortest bond.", "The gap of a halide in r²SCAN+rVV10 is typically 25 to 35% too narrow, by our tests."], "caution": "Some of these results are doubtful; see the notes after them.", "structure": {"cell": {"a": 7.114, "b": 12.34, "c": 7.184, "beta": 110.35}, "sites": [["Na", "2a", 0, 0, 0], ["Na", "2b", 0, 0.8382, 0.5], ["Ag", "2a", 0, 0.3354, 0], ["Gd", "2a", 0, 0.6665, 0], ["Br", "4c", 0.2444, 0.8278, 0.247], ["Br", "4c", 0.2442, 0.503, 0.2426], ["Br", "4c", 0.2438, 0.6702, 0.761]], "relaxed_in": "r²SCAN+rVV10", "starting_structure": "a calculated one, made by putting other elements into a structure from the Materials Project or the Crystallography Open Database and relaxing it with the learned potential PET-OMat"}, "values": {"magnetic_order": "ferromagnetic", "kind_of_order_is_decided_in_this_method": false, "net_moment_μB_per_formula_unit": 7.0, "magnetisation_T": 0.28, "site_moments_μB": {"Gd": 6.97}}, "ground_state": {"method": "r²SCAN+rVV10", "program": "dft", "energy_above_hull_meV_per_atom": 21}, "notes_on_the_results": {"notes": ["The magnetic order is undecided, since the lowest states are too close to rank with confidence. One of them has opposed spins and no net moment, and the values are for another. The spins lie 7.1 Å or more apart and hardly couple, so they would be paramagnetic at all but the lowest temperatures.", "This is the lowest state found from six collinear starts. With the full k-points, and relaxed only where that promised a gain, the best other state, in which the share of Gd–Gd pairs that are opposed is 2/3 at 7.12 Å and all at 7.18 Å, lies within 0.1 meV per Gd of it."]}}